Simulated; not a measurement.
{"formula": "ZnSb2O4", "space_group": "P4_2/mbc", "property": "point defect", "of": {"defect": "Te on Sb's site"}, "method": {"name": "DD-RSH-CAM supercell at one k-point, with the atoms held where r²SCAN left them after a search in PBEsol, and corrected for its size", "program": "VASP 6.6.1, with our DFT code for the band gap and the permittivities, and pydefect 0.10.1 for the correction", "known_error": "Seventeen donors' levels were 0.19 eV from measured ones on average, but the six deeper than 0.1 eV were 0.4 off and the worst 1.7."}, "notes": ["Charges from +1 to −3 were calculated, in a supercell of 56 atoms whose images lie 10.4 Å apart. There, at one mean-value k-point, away from Γ, VASP relaxed 17 defect structures with PBEsol, and then, with r²SCAN, the best at each charge that the defect held. A relaxation stops, often at its first step in the second functional, once it is predicted to gain under 4 meV more in the first or 8 meV in the second, and that gain is counted. One that runs out of steps may have up to 50 meV left. The size correction (after Kumagai and Oba) uses a static permittivity of 10.3 to 11.8 by axis.", "Only the nearest neighbours are listed, so longer bonds may be left out.", "In our tests on nine oxides of Zn, Cd or main-group metals, DD-RSH-CAM's gap was always wider than the measured one, by 0.7 eV on average. So this gap may be too wide, and levels may lie nearer one edge or both than is given.", "The remaining notes are on the crystal's structure and ground state.", "The gap in r²SCAN is typically 20 to 30% too narrow, by our tests."], "caution": "Some of these results are doubtful; see the notes after them.", "structure": {"cell": {"a": 8.559, "c": 5.949}, "sites": [["Zn", "4d", 0, 0.5, 0.25], ["Sb", "8h", 0.1633, 0.1782, 0], ["O", "8g", 0.1806, 0.6806, 0.25], ["O", "8h", 0.138, 0.4043, 0]], "relaxed_in": "r²SCAN", "starting_structure": "a measured one from the Crystallography Open Database"}, "values": {"host_band_gap_eV": 4.35, "stable_charges": [1, -1, -3], "further_charges_may_be_stable": true, "transition_levels": [{"charges": "+1/-1", "above_valence_band_eV": 3.39, "below_conduction_band_eV": 0.96}, {"charges": "-1/-3", "above_valence_band_eV": 3.85, "below_conduction_band_eV": 0.5}]}, "ground_state": {"method": "r²SCAN", "program": "our DFT code", "energy_above_hull_meV_per_atom": 0, "magnetic_order": "none"}, "notes_on_the_results": {"notes": ["VASP then ran DD-RSH-CAM on five of the defect's structures and on the perfect cell, with the atoms held. Those are the states that were stable in r²SCAN or might become so, and the hybrid hasn't tested any other charge. The valence-band top is the perfect cell's highest level, moved by r²SCAN's step from its k-point to the true top, and the gap of 4.4 eV is DD-RSH-CAM's by our DFT code. These values leave out spin–orbit coupling, which hardly changes the ground state's gap. DD-RSH-CAM's share of exact exchange falls from 100% at short range to 22% at long range, which is the inverse of the crystal's electronic permittivity, and is half way between at 0.4 Å.", "As the Fermi level rises through the gap, the defect's charge goes from +1 to −1, then −3. (+1/−1) lies 3.39 eV above the valence-band top and 0.96 eV below the conduction-band bottom. It takes more than one electron at once, but there the charge 0 lies 0.08 eV higher, so near that a negative U isn't shown. (−1/−3) lies 3.85 eV above the valence-band top and 0.50 eV below the conduction-band bottom. It takes more than one electron at once (negative U), and there the charge −2 lies 0.54 eV higher.", "Counting from the valence-band top, the study from r²SCAN's energies, in HSE06's gap of 3.6 eV, has (+1/0) at 2.71 eV; (0/−1) at 2.72 eV; (−1/−3) at 3.07 eV. That puts (+1/0) 0.92 eV, (0/−1) 0.90 eV and (−1/−3) 0.56 eV below HSE06's conduction-band bottom.", "At a charge of +1, it has 3 O at 1.87 to 1.91 Å, where Sb had 3 O at 1.95 to 2.00 Å. At a charge of −1, it has 2 O at 1.93 to 2.00 Å, where Sb had 3 O at 1.95 to 2.00 Å (of which 1 O is now 2.81 Å away), and lies 0.4 Å off the site. At a charge of −3, it has 1 O at 2.16 Å, where Sb had 3 O at 1.95 to 2.00 Å (of which 2 O are now 3.06 to 3.58 Å away), and lies 1.5 Å off the site, and 3 O atoms have moved 0.6 to 0.8 Å off their sites.", "At a charge of +1, DD-RSH-CAM leaves a force of 1.3 eV/Å, net of any in the perfect cell, on an atom, so that state might gain up to some tenths of an eV by relaxing.", "The remaining notes are on the crystal's structure and ground state.", "Learned potentials relaxed some other structures of this formula and put them higher, and DFT didn't calculate them, so one may still be lower."]}, "run_times": {"this_property": ["Our DFT code, r²SCAN DFPT permittivity and Born charges with their ground state (28 atoms, 24 k-points, further k-points of its own for the field's response): 31 s on 16 vCPUs (AMD EPYC).", "Our DFT code, RPA@r²SCAN dielectric matrix at one q-point with its ground state (28 atoms, 2 k-points, 1,818 empty bands, 150 eV screening cutoff): 53 s on 16 vCPUs (AMD EPYC).", "Our DFT code, DD-RSH-CAM single point (28 atoms, 16 k-points): 64 s on 16 vCPUs (AMD EPYC).", "Our DFT code, DD-RSH-CAM's screened stand-in single point with band energies (28 atoms, 16 k-points, bands at 2 k-points): 2.0 min on 16 vCPUs (AMD EPYC).", "Our DFT code, r²SCAN single point (28 atoms, 24 k-points): 15 s on 4 vCPUs (AMD EPYC).", "Our DFT code, HSE06 single point with band energies (28 atoms, 16 k-points, bands at 2 k-points): 1.8 min on 16 vCPUs (AMD EPYC).", "Our DFT code, r²SCAN single point with band energies (28 atoms, 54 k-points, bands at 4 k-points): 21 s on 4 vCPUs (AMD EPYC).", "Our DFT code, r²SCAN DFPT Γ-point phonons, permittivity and Born charges with their ground state (28 atoms, 24 k-points, further k-points of its own for the field's response): 74 s on 16 vCPUs (AMD EPYC).", "pydefect, finite-size charge corrections, 22 runs: 2 to 3 s each on 4 vCPUs (AMD EPYC), summing to 45 s.", "Its runs, timed or not, include those on the perfect crystal, and the semilocal search for the defect's structures."]}}